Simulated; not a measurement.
{"fragment": "SiH2CH3", "formula": "SiCH5", "covered_by": "F*, 21 in the cell, or 16.9 a nm²", "face": "tetragonal MoSi₂(112)", "about": "Part of a network of reactions for the thermal atomic layer deposition of MoSi2 on itself. The slab was cut from the crystal at rev-vdW-DF2's lattice (a = 3.215, c = 7.867 Å), and is 8.3 Å thick, with its lowest 57% of atoms held and Si outermost. In rev-vdW-DF2 it had the lowest surface energy of 19 endings of 9 low-index faces that aren't polar, each in its smallest cell, at chemical potentials midway between those of the film's equilibria with its two neighbouring solids. In rev-vdW-DF2's tests of this slab with Cl, CO and an adatom, a finer k-mesh than the energies' moved an energy of adsorption by up to 0.02 eV (1.8%), a wider cell (where the site was the same) by 0.03 eV (2.3%), and more held layers by 0.09 eV (7.4%), where the percentages are of those energies' mean size. Its outer atoms shift off their symmetric places, in patterns that lie within 0.02 eV a cell of one another. The film is taken to be this form of the crystal, though it may grow in another, or be amorphous.", "method": "Plane-wave PAW DFT in our DFT code. rev-vdW-DF2 made the structures and vibrations, from starts that learned potentials proposed, and r²SCAN+rVV10, optB88-vdW and RPBE are single points on those structures. optB88-vdW is close kin to rev-vdW-DF2, so their agreement shows little. RPBE has no dispersion, so it binds large fragments too weakly, to the slab and to each other. A star marks what is adsorbed. Energies are electronic, with no zero-point energy unless they say so. PET-MAD ran with D3 dispersion. The slab is Mo24Si60, with its lowest 48 atoms held, in a cell of 1.24 nm² by 25 Å, with a dipole correction. Its k-mesh is 2×2 shifted for structures and 3×3 for energies, which are extrapolated from a Gaussian smearing of 0.2 eV. Each energy had a search for lower electronic states. rev-vdW-DF2's also tested for a magnet, and the other methods have spin only where it found one. In a bond or a structure the slab's atoms are marked (s) and the layer's (l), and z is from the slab's highest atom under the layer alone. Atoms count as bonded within 1.22 times the sum of their covalent radii plus 0.1 Å, and hollows of different stacking aren't told apart. Wavenumbers are with the slab held still, so by the reduced mass the stretch of a bond to one of its atoms is too low, by up to about half where that atom is much the lighter. The layer is held still too, so the stretch of a heavy atom's bond to one of its light atoms can be several times too low. The layer's copies are spectators, and whatever the equation names is added to them. Every structure has that same count, which stay whole on the slab but are arranged anew, and its energy is taken against the layer alone, as its own search arranged it, which needn't be the lowest way. What is added can squeeze the spectators into the rest of a small cell, which can cost more than on a wide face at this coverage. Only a metal atom that is added, bare or in a complex, may bond to spectators, and not if one of its ligands is their like. Any other bond to one counts as another species, and so as another step. Whether such a layer would form, or last at a process's temperature, isn't tested here.", "the_layer_alone_in_rev-vdW-DF2": {"copies_by_their_bonds": {"F to 1 Si": 11, "F to 2 Si": 6, "F to 1 Mo and 1 Si": 4}, "it_rebuilds_the_face": "It moves atoms of the slab by up to about 1.4 Å."}, "known_errors": ["Against 9 binding energies of H, O and small molecules on Ru, Rh and Ir, derived from measurements, the mean absolute error was 0.33 eV (29% of the mean size) in rev-vdW-DF2, 0.49 (43%) in r²SCAN+rVV10, 0.33 (29%) in optB88-vdW and 0.29 (25%) in RPBE. In rev-vdW-DF2, all of them were too strong. RPBE's error is mostly that of NH₃ and two alkanes, which it binds too weakly or not at all. In rev-vdW-DF2, 7 differences between them of over 0.2 eV (0.61 on average) were 25% off, and 100% had the right sign. So rev-vdW-DF2 missed our pass mark (0.2 eV and 25%, with differences under 50% off and 85% right in sign). Trends between faces are barely tested. No measured case had a halogen, a precursor or a large ligand, or was on Mo or a compound.", "That check is of clean faces. Among spectators only two values were checked, water's binding among O on Ru and CO's barrier to burning among O on Rh (with 0.44 of a layer, against the measured 0.5), and the mean absolute error was 0.18 eV (20% of the mean size) in rev-vdW-DF2, 0.33 (37%) in r²SCAN+rVV10, 0.18 (21%) in optB88-vdW and 0.27 (30%) in RPBE. These are too few for a pass.", "A lower arrangement may exist. A fragment that is no step's reactant has seldom had such a start.", "Of 161 random states and tops on covered faces, a search twice as long from another seed found one lower by over 0.1 eV for 29 (18%), by 1.12 eV at most, and only a higher one for 25. It found one for 1 of the 2 that had none.", "In 14 random cases with no spin in the narrower cells, VASP's r²SCAN+rVV10 gave the saddles' heights over their two ends within 0.008 eV of this program's on average (1.0% of their mean size), and 0.04 eV at worst."], "search": "The learned potential PET-MAD relaxed 124 starts, and then 96 changes to the lowest. Some were set aside, as one of the slab's atoms left its site (44 starts); it bonded to a spectator (21 starts); a spectator rose out of contact with the slab (8 starts). Another learned potential relaxed the lowest again. DFT relaxed 3 of the proposed structures.", "reaction": "CH4(g) + SiH4(g) → SiH2CH3* + 1.5 H2(g)", "its_energy_eV": {"covered": {"rev-vdW-DF2": 0.61, "r²SCAN+rVV10": 0.47, "optB88-vdW": 0.43, "RPBE": 1.58, "range": "1.15 eV, 149% of their mean size (0.18 eV without RPBE)", "signs": "agree"}, "clean": {"rev-vdW-DF2": -0.62, "r²SCAN+rVV10": -0.67, "optB88-vdW": -0.66, "RPBE": -0.16}}, "rise_from_the_clean_face_eV": {"rev-vdW-DF2": 1.24, "r²SCAN+rVV10": 1.14, "optB88-vdW": 1.09, "RPBE": 1.74, "range": "0.65 eV, 50% of their mean size (0.15 eV without RPBE)", "signs": "agree"}, "in_rev-vdW-DF2": {"bonded": "Si to 1 Si", "bonded_on_the_clean_face": "Si to 1 Si", "bonds_to_the_slab_Å": {"Si5–Si(s)": [2.44]}, "own_bonds_Å": {"C1–H2": 1.1, "C1–H3": 1.1, "C1–H4": 1.1, "C1–Si5": 1.88, "Si5–H6": 1.49, "Si5–H7": 1.49}, "bader_charge_e": 0.41, "bader_charges_e": {"C1": -0.72, "H2": 0.04, "H3": 0.03, "H4": 0.03, "Si5": 2.25, "H6": -0.62, "H7": -0.62}, "work_function_eV": {"the_layer_alone": 6.63, "with_it": 6.21}, "wavenumbers_cm-1": "88 117 127 155 186 257 444 617 663 699 841 866 912 1238 1405 1415 2186 2202 2955 3034 3072", "to_the_nearest_spectators_Å": ["H2–F(l) 2.91", "C1–F(l) 3.09", "Si5–F(l) 3.09"], "structure_Å": "C1 0.00 0.00 2.52; H2 0.09 -1.07 2.29; H3 -0.97 0.38 2.16; H4 0.02 0.12 3.61; Si5 1.47 0.95 1.85; H6 1.57 2.31 2.46; H7 2.73 0.21 2.10; Si(s) 1.49 1.30 -0.56; F(l) -2.16 -2.64 1.32; F(l) -0.93 -1.14 -0.20; F(l) -1.04 2.58 1.07"}, "doubts": ["Some of these results are doubtful; see the notes after them."], "notes_on_the_results": {"doubts": ["SiH2CH3*, with the layer, moves an atom of the slab by about 1.47 Å, so it doesn't simply lie on the face as that was cut.", "In rev-vdW-DF2 1 of 3 starts of SiH2CH3* didn't stay as they were. The lowest of those moved an atom of the surface by 2.1 Å, 0.01 eV below the given state, which may be short-lived."]}, "run_times": ["a search for a fragment's layers with the learned potential PET-MAD (113 atoms): 2,383 s on 16 vCPUs (AMD EPYC).", "anneals by molecular dynamics, and relaxations with a learned potential, and not DFT (105 atoms): 128 s on one shared H100.", "relaxations with a learned potential, and not DFT, 2 runs (105 to 112 atoms): 2 s each on one shared H100.", "rev-vdW-DF2 relaxation of a slab in our DFT code, 8 runs (105 to 112 atoms): 60 to 267 s each on 16 vCPUs (AMD EPYC, Intel Xeon).", "rev-vdW-DF2 single point on a slab in our DFT code, with a search for lower electronic states, 3 runs (105 to 112 atoms): 41 to 252 s each on 16 vCPUs (AMD EPYC).", "a search for a fragment's poses with the learned potential PET-MAD (91 atoms): 334 s on 16 vCPUs (AMD EPYC).", "a search for a fragment's poses among spectators with the learned potential PET-MAD (112 atoms): 1,296 s on 16 vCPUs (AMD EPYC).", "r²SCAN+rVV10 single point on a slab in our DFT code, with a search for lower electronic states, 2 runs (105 to 112 atoms): 104 to 109 s each on 16 vCPUs (AMD EPYC).", "optB88-vdW single point on a slab in our DFT code, with a search for lower electronic states, 2 runs (105 to 112 atoms): 36 to 58 s each on 16 vCPUs (AMD EPYC).", "RPBE single point on a slab in our DFT code, with a search for lower electronic states, 2 runs (105 to 112 atoms): 29 to 35 s each on 16 vCPUs (AMD EPYC).", "rev-vdW-DF2 force constants of an adsorbate by finite differences in our DFT code, 2 runs (112 atoms): 249 to 360 s each on 16 vCPUs (AMD EPYC)."]}